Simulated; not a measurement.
{"formula": "Tm", "space_group": "P6_3/mmc", "property": "magnetic order and moments", "units": {"net spin moment": "μB per formula unit", "spin moment of Tm": "μB"}, "notes": ["An atom's calculated moment is the spin within a sphere whose radius is about 0.4 of its shortest bond. That isn't what is measured: in an ionic crystal it leaves out part of the ion's spin, a tenth in one test. So no difference from a measured moment is worked out.", "The measured volume is a single paper's, mostly at room temperature, and other papers' can differ from it by 1 or 2%.", "A ground state's magnetic order is among collinear orders.", "A ground state's net spin moment is of the spins alone.", "A ground state's spin moment of Tm is of the spin within an atomic sphere.", "A hybrid's magnetic order is among a few collinear orders from r²SCAN's search.", "The starting structure is a measured one from the Crystallography Open Database, with 2 atoms in the primitive cell.", "Our PAW files hold the 4f electrons of Tm in the core, as those of a trivalent ion, so its 4f moments and levels are left out unless a method treats that shell by name.", "Each ground state has the lowest of a few collinear magnetic orders, which needn't be the real crystal's.", "A method without structure_from relaxed the crystal itself. Its time sums all of its runs on this crystal, with any search of magnetic orders. A method with structure_from starts from that ground state, whose runs its time leaves out, and so does one with relaxed_again_from, which then relaxes the crystal by its own method. Runs on elements and free atoms, which many crystals share, are mostly left out too. Machines differ, so like runs' times can differ severalfold. K-points are counted before symmetry."], "calculated": {"the local density approximation": [{"method": "LDA", "program": "our DFT code", "values": {"magnetic order": "none", "net spin moment": 0.0, "spin moment of Tm": 0.0}, "volume_above_measured_percent": -10.3, "vCPU_hours": 0.081, "longest_run": "Our DFT code, LDA relaxation (2 atoms, 4,693 k-points, 6 steps): 17 s on 4 vCPUs (AMD EPYC)"}], "GGAs": [{"method": "AM05", "program": "VASP 6.6.1", "values": {"magnetic order": "none", "net spin moment": 0.0, "spin moment of Tm": 0.0}, "volume_above_measured_percent": -4.1}, {"method": "BLYP", "program": "our DFT code", "values": {"magnetic order": "none", "net spin moment": 0.0, "spin moment of Tm": 0.0}, "volume_above_measured_percent": 2.8, "vCPU_hours": 0.083, "longest_run": "Our DFT code, BLYP single point (4 atoms, 576 k-points, spin-polarised, light settings): 17 s on 4 vCPUs (AMD EPYC)"}, {"method": "PBE", "program": "our DFT code", "values": {"magnetic order": "none", "net spin moment": 0.0, "spin moment of Tm": 0.0}, "volume_above_measured_percent": 0.2, "vCPU_hours": 0.079, "longest_run": "Our DFT code, PBE single point (4 atoms, 576 k-points, spin-polarised, light settings): 17 s on 4 vCPUs (AMD EPYC)"}, {"method": "PBEsol", "program": "our DFT code", "values": {"magnetic order": "none", "net spin moment": 0.0, "spin moment of Tm": 0.0}, "volume_above_measured_percent": -5.1, "vCPU_hours": 0.08, "longest_run": "Our DFT code, PBEsol single point (4 atoms, 576 k-points, spin-polarised, light settings): 15 s on 4 vCPUs (AMD EPYC)"}, {"method": "revPBE", "program": "our DFT code", "values": {"magnetic order": "none", "net spin moment": 0.0, "spin moment of Tm": 0.0}, "volume_above_measured_percent": 3.4, "vCPU_hours": 0.09, "longest_run": "Our DFT code, revPBE single point (4 atoms, 576 k-points, spin-polarised, light settings): 21 s on 4 vCPUs (AMD EPYC)"}, {"method": "RPBE", "program": "our DFT code", "values": {"magnetic order": "none", "net spin moment": 0.0, "spin moment of Tm": 0.0}, "volume_above_measured_percent": 4.6, "vCPU_hours": 0.089, "longest_run": "Our DFT code, RPBE single point (4 atoms, 576 k-points, spin-polarised, light settings): 21 s on 4 vCPUs (AMD EPYC)"}], "GGAs with dispersion forces": [{"method": "BEEF-vdW", "program": "VASP 6.6.1", "values": {"magnetic order": "none", "net spin moment": 0.0, "spin moment of Tm": 0.0}, "volume_above_measured_percent": -0.2}, {"method": "optB86b-vdW", "program": "VASP 6.6.1", "values": {"magnetic order": "none", "net spin moment": 0.0, "spin moment of Tm": 0.0}, "volume_above_measured_percent": -3.6}, {"method": "optB88-vdW", "program": "VASP 6.6.1", "values": {"magnetic order": "none", "net spin moment": 0.0, "spin moment of Tm": 0.0}, "volume_above_measured_percent": -2.8}, {"method": "PBE+D3", "program": "our DFT code", "values": {"magnetic order": "none", "net spin moment": 0.0, "spin moment of Tm": 0.0}, "volume_above_measured_percent": -3.8, "vCPU_hours": 0.078, "longest_run": "Our DFT code, PBE+D3 single point (4 atoms, 576 k-points, spin-polarised, light settings): 17 s on 4 vCPUs (AMD EPYC)"}, {"method": "rev-vdW-DF2", "program": "VASP 6.6.1", "values": {"magnetic order": "none", "net spin moment": 0.0, "spin moment of Tm": 0.0}, "volume_above_measured_percent": -3.4}, {"method": "revPBE+D3", "program": "our DFT code", "values": {"magnetic order": "none", "net spin moment": 0.0, "spin moment of Tm": 0.0}, "volume_above_measured_percent": -3.7, "vCPU_hours": 0.083, "longest_run": "Our DFT code, revPBE+D3 single point (4 atoms, 576 k-points, spin-polarised, light settings): 18 s on 4 vCPUs (AMD EPYC)"}, {"method": "rVV10", "program": "VASP 6.6.1", "values": {"magnetic order": "none", "net spin moment": 0.0, "spin moment of Tm": 0.0}, "volume_above_measured_percent": 0.2}, {"method": "vdW-DF-cx", "program": "VASP 6.6.1", "values": {"magnetic order": "none", "net spin moment": 0.0, "spin moment of Tm": 0.0}, "volume_above_measured_percent": -4.7}, {"method": "vdW-DF2", "program": "VASP 6.6.1", "values": {"magnetic order": "none", "net spin moment": 0.0, "spin moment of Tm": 0.0}, "volume_above_measured_percent": 4.0}, {"method": "vdW-DF3-opt2", "program": "VASP 6.6.1", "values": {"magnetic order": "none", "net spin moment": 0.0, "spin moment of Tm": 0.0}, "volume_above_measured_percent": -4.1}], "meta-GGAs": [{"method": "LAK", "program": "VASP 6.6.1", "values": {"magnetic order": "ferromagnetic", "net spin moment": 0.65, "spin moment of Tm": 0.37}, "volume_above_measured_percent": 5.6}, {"method": "MS2", "program": "VASP 6.6.1", "values": {"magnetic order": "none", "net spin moment": 0.0, "spin moment of Tm": 0.0}, "volume_above_measured_percent": -4.4}, {"method": "OFR2", "program": "VASP 6.6.1", "values": {"magnetic order": "none", "net spin moment": 0.0, "spin moment of Tm": 0.0}, "volume_above_measured_percent": -2.9}, {"method": "revTPSS", "program": "VASP 6.6.1", "values": {"magnetic order": "none", "net spin moment": 0.0, "spin moment of Tm": 0.0}, "volume_above_measured_percent": -3.7}, {"method": "r²SCAN", "program": "our DFT code", "values": {"magnetic order": "ferromagnetic", "net spin moment": 0.59, "spin moment of Tm": 0.34}, "volume_above_measured_percent": 0.7, "vCPU_hours": 1.2, "longest_run": "Our DFT code, r²SCAN single point (4 atoms, 576 k-points, spin-polarised, light settings): 2.2 min on 4 vCPUs (AMD EPYC)"}, {"method": "r²SCAN", "program": "VASP 6.6.1", "values": {"magnetic order": "ferromagnetic", "net spin moment": 0.6, "spin moment of Tm": 0.34}, "volume_above_measured_percent": 1.1}, {"method": "r²SCAN+D3", "program": "our DFT code", "values": {"magnetic order": "ferromagnetic", "net spin moment": 0.59, "spin moment of Tm": 0.33}, "volume_above_measured_percent": -1.2, "vCPU_hours": 2.6, "longest_run": "Our DFT code, r²SCAN+D3 single point (4 atoms, 576 k-points, spin-polarised, light settings): 81 s on 16 vCPUs (Intel Xeon)"}, {"method": "r²SCAN+D4", "program": "our DFT code", "values": {"magnetic order": "ferromagnetic", "net spin moment": 0.59, "spin moment of Tm": 0.34}, "volume_above_measured_percent": 0.1, "vCPU_hours": 1.2, "longest_run": "Our DFT code, r²SCAN+D4 single point (4 atoms, 576 k-points, spin-polarised, light settings): 97 s on 4 vCPUs (AMD EPYC)"}, {"method": "r²SCAN+rVV10", "program": "our DFT code", "values": {"magnetic order": "ferromagnetic", "net spin moment": 0.59, "spin moment of Tm": 0.33}, "volume_above_measured_percent": -1.0, "vCPU_hours": 4.1, "longest_run": "Our DFT code, r²SCAN+rVV10 relaxation (4 atoms, 2,166 k-points, spin-polarised, 4 steps): 3.4 min on 16 vCPUs (Intel Xeon)"}], "hybrid functionals": [{"method": "B3LYP", "program": "our DFT code", "qualified_as": {"magnetic order": "undecided"}, "notes": ["In a magnetic alloy or element, B3LYP has several states of the d orbitals, and one of lower symmetry may lie below this one. In our tests in HSE06 one did in four of eight such metals, by 0.04 to 0.21 eV per atom. Opposed spins can themselves lower the symmetry and reach such a state, so the difference between the two orders may be off by as much."], "values": {"magnetic order": "ferromagnetic", "net spin moment": 0.59, "spin moment of Tm": 0.33}, "volume_above_measured_percent": 3.6, "vCPU_hours": 20, "longest_run": "Our DFT code, B3LYP relaxation (4 atoms, 484 k-points, spin-polarised, 4 steps): 22 min on 16 vCPUs (Intel Xeon)"}, {"method": "HSE06", "program": "our DFT code", "qualified_as": {"magnetic order": "undecided"}, "notes": ["In a magnetic alloy or element, HSE06 has several states of the d orbitals, and one of lower symmetry may lie below this one. In our tests in HSE06 one did in four of eight such metals, by 0.04 to 0.21 eV per atom. Opposed spins can themselves lower the symmetry and reach such a state, so the difference between the two orders may be off by as much."], "values": {"magnetic order": "ferromagnetic", "net spin moment": 0.66, "spin moment of Tm": 0.37}, "volume_above_measured_percent": 3.1, "vCPU_hours": 16, "longest_run": "Our DFT code, HSE06 relaxation (4 atoms, 484 k-points, spin-polarised, 4 steps): 30 min on 16 vCPUs (Intel Xeon)"}, {"method": "HSE06+D3", "program": "our DFT code", "qualified_as": {"magnetic order": "undecided"}, "notes": ["In a magnetic alloy or element, HSE06+D3 has several states of the d orbitals, and one of lower symmetry may lie below this one. In our tests in HSE06 one did in four of eight such metals, by 0.04 to 0.21 eV per atom. Opposed spins can themselves lower the symmetry and reach such a state, so the difference between the two orders may be off by as much."], "values": {"magnetic order": "ferromagnetic", "net spin moment": 0.65, "spin moment of Tm": 0.37}, "volume_above_measured_percent": -3.1, "vCPU_hours": 23, "longest_run": "Our DFT code, HSE06+D3 relaxation (2 atoms, 968 k-points, spin-polarised, 4 steps): 20 min on 16 vCPUs (Intel Xeon)"}, {"method": "HSEsol", "program": "our DFT code", "qualified_as": {"magnetic order": "undecided"}, "notes": ["In a magnetic alloy or element, HSEsol has several states of the d orbitals, and one of lower symmetry may lie below this one. In our tests in HSE06 one did in four of eight such metals, by 0.04 to 0.21 eV per atom. Opposed spins can themselves lower the symmetry and reach such a state, so the difference between the two orders may be off by as much."], "values": {"magnetic order": "ferromagnetic", "net spin moment": 0.64, "spin moment of Tm": 0.36}, "volume_above_measured_percent": -0.8, "vCPU_hours": 13, "longest_run": "Our DFT code, HSEsol relaxation (4 atoms, 484 k-points, spin-polarised, 4 steps): 18 min on 16 vCPUs (Intel Xeon)"}, {"method": "PBE0", "program": "our DFT code", "notes": ["In a magnetic alloy or element, PBE0 has several states of the d orbitals, and one of lower symmetry may lie below this one. In our tests in HSE06 one did in four of eight such metals, by 0.04 to 0.21 eV per atom. Opposed spins can themselves lower the symmetry and reach such a state, so the difference between the two orders may be off by as much."], "values": {"magnetic order": "ferromagnetic", "net spin moment": 0.68, "spin moment of Tm": 0.38}, "volume_above_measured_percent": 3.0, "vCPU_hours": 33, "longest_run": "Our DFT code, PBE0 relaxation (4 atoms, 484 k-points, spin-polarised, 4 steps): 41 min on 16 vCPUs (Intel Xeon)"}, {"method": "r²SCAN0", "program": "our DFT code", "qualified_as": {"magnetic order": "undecided"}, "notes": ["In a magnetic alloy or element, r²SCAN0 has several states of the d orbitals, and one of lower symmetry may lie below this one. In our tests in HSE06 one did in four of eight such metals, by 0.04 to 0.21 eV per atom. Opposed spins can themselves lower the symmetry and reach such a state, so the difference between the two orders may be off by as much."], "values": {"magnetic order": "ferromagnetic", "net spin moment": 0.7, "spin moment of Tm": 0.4}, "volume_above_measured_percent": 2.5, "vCPU_hours": 10, "longest_run": "Our DFT code, r²SCAN0 relaxation (4 atoms, 484 k-points, spin-polarised, 7 steps): 19 min on 16 vCPUs (AMD EPYC)"}, {"method": "r²SCANh", "program": "our DFT code", "qualified_as": {"magnetic order": "undecided"}, "notes": ["In a magnetic alloy or element, r²SCANh has several states of the d orbitals, and one of lower symmetry may lie below this one. In our tests in HSE06 one did in four of eight such metals, by 0.04 to 0.21 eV per atom. Opposed spins can themselves lower the symmetry and reach such a state, so the difference between the two orders may be off by as much."], "values": {"magnetic order": "ferromagnetic", "net spin moment": 0.68, "spin moment of Tm": 0.39}, "volume_above_measured_percent": 1.6, "vCPU_hours": 12, "longest_run": "Our DFT code, r²SCANh relaxation (4 atoms, 484 k-points, spin-polarised, 4 steps): 16 min on 16 vCPUs (Intel Xeon)"}]}}